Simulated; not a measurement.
{"formula": "TiNiPt3", "space_group": "C2/m", "property": "electric field gradients and quadrupole couplings", "method": {"name": "r²SCAN", "program": "our DFT code", "known_error": "These runs use our DFT code's usual PAW data, as the ground state did."}, "notes": ["The gradients are for atoms at rest. Vzz is the tensor's principal value of largest size. A coupling is the size of eQVzz/h, for the isotope's tabulated quadrupole moment Q (Stone, IAEA, INDC(NDS)-0833, 2021). A site's number counts its element's sites in the structure's order.", "Spin–orbit coupling is left out, which can move the gradients at and beside Pt. In our tests it moved some heavy elements' by next to nothing, and Bi's in Bi₂Se₃ by over half.", "The gradients are those of the magnetic state, whose order, uneven filling of the orbitals or slight distortion can give a site a gradient or an asymmetry that the structure's symmetry forbids. Where it makes a site's atoms differ, the largest is given. An NQR line leaves out the hyperfine field of that order, which would split it.", "The remaining notes are on the crystal's structure and ground state.", "r²SCAN can give a metal moments that are too large, or that the real one lacks, and can choose the wrong order."], "caution": "Some of these results are doubtful; see the notes after them.", "structure": {"cell": {"a": 13.907, "b": 3.837, "c": 5.447, "beta": 99.78}, "sites": [["Ti", "4i", 0.1064, 0, 0.0555], ["Ni", "4i", 0.3013, 0, 0.6517], ["Pt", "4i", 0.1101, 0, 0.5453], ["Pt", "4i", 0.2967, 0, 0.155], ["Pt", "4i", 0.4954, 0, 0.7519]], "relaxed_in": "r²SCAN", "starting_structure": "a calculated one from the Alexandria database"}, "values": {"sites": {"Ti": {"Vzz_1e21_V_per_m2": 1.29, "asymmetry": 0.25, "isotope": "49Ti", "quadrupole_coupling_size_MHz": 7.69, "highest_NQR_line_MHz": 1.64}, "Ni": {"Vzz_1e21_V_per_m2": 3.52, "asymmetry": 0.63, "isotope": "61Ni", "quadrupole_coupling_size_MHz": 13.8, "highest_NQR_line_MHz": 7.34}, "Pt1": {"Vzz_1e21_V_per_m2": 14.5, "asymmetry": 0.01, "Vzz_axis": "towards a neighbouring Ti"}, "Pt2": {"Vzz_1e21_V_per_m2": 11.1, "asymmetry": 0.11, "Vzz_axis": "at 33° to its shortest bond (to Ti)"}, "Pt3": {"Vzz_1e21_V_per_m2": -10.3, "asymmetry": 0.01, "Vzz_axis": "towards a neighbouring Pt"}}}, "ground_state": {"method": "r²SCAN", "program": "our DFT code", "energy_above_hull_meV_per_atom": 74, "magnetic_order": "ferromagnetic"}, "notes_on_the_results": {"notes": ["By Löwdin's projections in our DFT code, Pt1's d orbitals hold 9.01 electrons, and dxy + dx²−y² − (dxz + dyz)/2 − dz² is +0.02, with z along the axis of Vzz; Pt2's d orbitals hold 8.96 electrons, and dxy + dx²−y² − (dxz + dyz)/2 − dz² is −0.03, with z along the axis of Vzz; Pt3's d orbitals hold 8.95 electrons, and dxy + dx²−y² − (dxz + dyz)/2 − dz² is +0.03, with z along the axis of Vzz. These counts move charge from anions to cations, so they compare only between sites with like neighbours, and to about 0.03 electron. A positive imbalance makes Vzz more positive, but uneven p orbitals, which aren't counted, often outweigh it.", "The gradient at Pt1, Pt2 and Pt3 is what is left of large parts that cancel.", "The gradient at Ni is less sure than the known error says. In our repeats of gradients over 0.3 × 10²¹ V/m² that passed our other checks, our DFT code's and VASP's sizes differed by over a quarter at 17 of 48 sites of Ni, against 4% of the sites of most other elements.", "At Ti and Ni, a coarser mesh of k-points may change the gradient by up to a quarter, or by 0.04 × 10²¹ V/m² where it is small.", "We haven't compared a gradient at Pt1, Pt2 and Pt3 with measurement, so the known error doesn't cover it."]}, "run_times": {"this_property": ["Our DFT code, r²SCAN single point with electric field gradients (10 atoms, 3,240 k-points, spin-polarised): 5.7 min on 16 vCPUs (Intel Xeon).", "Our DFT code, r²SCAN single point with electric field gradients on a coarser k-mesh as a check (10 atoms, 1,440 k-points, spin-polarised): 3.5 min on 16 vCPUs (Intel Xeon).", "Our DFT code, r²SCAN single point (10 atoms, 960 k-points, spin-polarised): 3.4 min on 16 vCPUs (Intel Xeon).", "Together these used 3.4 vCPU-hours."]}}